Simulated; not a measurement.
{"material": "Ru₂B₃ on SiGe(001)", "family": "metallic compounds on silicon and germanium", "design": {"semiconductor": "SiGe", "face": "(001)", "contact": "Ru2B3"}, "name": "Ru₂B₃ on SiGe(001)", "semiconductor": "SiGe", "semiconductor_face": "(001)", "contact": "Ru2B3", "contact_structure": "relaxed from COD 1510952", "contact_space_group": "P6_3/mmc", "spin": "none, so any magnetic order is left out", "terminating_element": null, "segregated_element": null, "method": "Periodic cells of alternating semiconductor and contact, each with two interfaces and its own orientation of the contact, which takes the strain. The learned potential PET-MAD chose each cell's endings and arrangement. Our DFT code then relaxed all but the semiconductor's middle in r²SCAN (PAW, 480 eV). A barrier joins r²SCAN's Fermi level to the bulk's HSE06 band edges through the electrostatic potential in that middle, with spin–orbit coupling in the valence edge. It and the interface energy are means of the cell's two interfaces. The interface energy is against the bulk semiconductor and the strained contact, whose strain energy is the learned potential's, at the chemical potentials given, which are in the middle of any range that is left free, and against the pure element for any added atoms. That with no reservoir has each cell at the potentials that favour it least, of those that the two crystals allow. A relaxation has settled once its forces are under 0.12 eV/Å and the next step promises under 0.03 eV, or once they are under 0.35 eV/Å and two steps have gained under 0.03 eV.", "check_against_measurements": {"summary": "This method failed its comparison with measurements on such contacts. Against published barriers of 12 compound contacts on Si and Ge, half of them sputtered nitrides and most with one reading, it was 0.30 eV off (root mean square). The difference between two contacts was 0.36 eV off, which is worse than the 0.26 eV of predicting none, and had the right sign in only 7 of 18 pairs that differ by 0.2 eV or more. Three of the nitrides, including the worst miss, had an amorphous layer at the interface, which the calculation lacks, but it fails without them too. SiGe and interface energies are unchecked. So these values are this method's, and aren't known to be a real contact's.", "properties": {}}, "notes": ["every interface is clean and at 0 K; the search lets the outer 3 to 4 Å of each crystal mix, which for a reactive metal can take up most or all of the contact, as that may be only 11 Å thick", "the search is short and can miss the lowest arrangement, and the barriers have no image lowering or band bending", "the k-mesh is shifted to leave out the zone's centre, so states at a band's very edge aren't sampled; a negative barrier means that the Fermi level lies in the band, and its size is rough", "VASP supplied the band edges' small steps from the k-mesh to the true extrema, and the spin–orbit shift", "SiGe is an ordered crystal, which stands for the alloy with equal parts"], "electron_barrier_eV": 0.67, "hole_barrier_eV": 0.36, "hse06_band_gap_eV": 1.03, "interface_energy_J_per_m2": 1.2, "interface_energy_with_no_reservoir_J_per_m2": 1.76, "values_are": "means over the cells", "cells_without_a_result": 0, "barrier_standard_error_eV": 0.1, "barrier_standard_error_is": "from the 0.14 eV by which such a contact's cells usually scatter", "chemical_potentials_against_the_elements_eV": {"Si": 0.01, "Ge": 0.01, "Ru": -0.45, "B": -0.3}, "cells": [{"contact_face": "(0001)", "contact_strains_percent": [0.8, -3.0], "area_angstrom2": 107.6, "formula": "B135Ge60Ru107Si57", "electron_barrier_eV": 0.59, "hole_barrier_eV": 0.44, "interface_energy_J_per_m2": 1.25, "rough_electron_barriers_at_the_semiconductors_upper_and_lower_faces_from_the_field_in_its_middle_eV": [0.68, 0.5], "depth_of_the_deepest_atom_whose_bonding_differs_from_the_bulks_angstrom": 5.5, "k_mesh": [4, 2, 1], "largest_force_eV_per_angstrom": 0.067, "relaxation_settled": true, "thickest_mixed_layer_angstrom": 1.1, "contact_atoms": 242, "contact_atoms_over_3.6_angstrom_from_the_semiconductors": 190, "structure_from_the_learned_potential": {"lattice_angstrom": [[3.921, 7.841, 0.0], [-11.762, 3.921, 0.0], [-1.932, -1.245, 43.824]], "species": ["Ru", "Ru", "Ru", "Ru", "Ru", "Ru", "Ru", "Ru", "Ru", "Ru", "Ru", "Ru", "Ru", "Ru", "Ru", "B", "B", "B", "B", "B", "B", "B", "B", "B", "B", "B", "B", "B", "B", "B", "Ru", "Ru", "Ru", "Ru", "Ru", "Ru", "Ru", "Ru", "Ru", "Ru", "Ru", "Ru", "Ru", "Ru", "Ru", "Si", "Si", "Si", "Si", "Si", "Si", "Si", "Ge", "Ge", "Ge", "Ge", "Ge", "Ge", "Ge", "Ge", "Ge", "Ge", "Ge", "Ge", "Ge", "Ge", "Si", "Si", "Si", "Si", "Si", "Si", "Si", "Si", "Ge", "Ge", "Ge", "Ge", "Ge", "Ge", "Ge", "Si", "Si", "Si", "Si", "Si", "Si", "Si", "Ge", "Ge", "Ge", "Ge", "Ge", "Ge", "Ge", "Si", "Si", "Si", "Si", "Si", "Si", "Si", "Ge", "Ge", "Ge", "Ge", "Ge", "Ge", "Ge", "Si", "Si", "Si", "Si", "Si", "Si", "Si", "Ge", "Ge", "Ge", "Ge", "Ge", "Ge", "Ge", "Si", "Si", "Si", "Si", "Si", "Si", "Si", "Ge", "Ge", "Ge", "Ge", "Ge", "Ge", "Ge", "Si", "Si", "Si", "Si", "Si", "Si", "Si", "Ge", "Ge", "Ge", "Ge", "Ge", "Ge", "Ge", "Ru", "Ru", "Ge", "Si", "Si", "Ge", "Si", "Si", "Si", "Si", "Ge", "Ge", "Si", "Ru", "Ru", "Ru", "Ru", "Ru", "Ru", "Ru", "Ru", "Ru", "Ru", "Ru", "Ru", "Ru", "Ru", "Ru", "B", "B", "B", "B", "B", "B", "B", "B", "B", "B", "B", "B", "B", "B", "B", "B", "B", "B", "B", "B", "B", "B", "B", "B", "B", "B", "B", "B", "B", "B", "Ru", "Ru", "Ru", "Ru", "Ru", "Ru", "Ru", "Ru", "Ru", "Ru", "Ru", "Ru", "Ru", "Ru", "Ru", "B", "B", "B", "B", "B", "B", "B", "B", "B", "B", "B", "B", "B", "B", "B", "Ru", "Ru", "Ru", "Ru", "Ru", "Ru", "Ru", "Ru", "Ru", "Ru", "Ru", "Ru", "Ru", "Ru", "Ru", "B", "B", "B", "B", "B", "B", "B", "B", "B", "B", "B", "B", "B", "B", "B", "B", "B", "B", "B", "B", "B", "B", "B", "B", "B", "B", "B", "B", "B", "B", "Ru", "Ru", "Ru", "Ru", "Ru", "Ru", "Ru", "Ru", "Ru", "Ru", "Ru", "Ru", "Ru", "Ru", "Ru", "B", "B", "B", "B", "B", "B", "B", "B", "B", "B", "B", "B", "B", "B", "B", "Ru", "Ru", "Ru", "Ru", "Ru", "Ru", "Ru", "Ru", "Ru", "Ru", "Ru", "Ru", "Ru", "Ru", "Ru", "B", "B", "B", "B", "B", "B", "B", "B", "B", "B", "B", "B", "B", "B", "B", "B", "B", "B", "B", "B", "B", "B", "B", "B", "B", "B", "B", "B", "B", "B"], "cartesian_positions_angstrom": [[-9.66, 6.619, -14.591], [-6.797, 6.879, -14.6], [-8.097, 4.261, -14.577], [-8.36, 9.231, -14.586], [-10.974, 4.006, -14.571], [-5.217, 4.53, -14.582], [1.841, 7.673, -14.57], [-2.336, 4.792, -14.567], [-0.769, 2.444, -14.561], [-3.645, 2.177, -14.562], [-1.029, 7.402, -14.566], [-6.523, 1.909, -14.557], [-5.486, 9.487, -14.577], [-3.906, 7.14, -14.57], [0.537, 5.056, -14.564], [-6.711, 5.241, -13.123], [-5.132, 2.881, -13.1], [-3.813, 5.492, -13.105], [0.643, 3.401, -13.084], [-5.408, 7.807, -13.111], [-2.234, 3.148, -13.076], [-9.596, 4.958, -13.101], [-0.948, 5.748, -13.084], [0.36, 8.36, -13.071], [-8.017, 2.589, -13.087], [-2.498, 8.097, -13.08], [1.94, 6.035, -13.086], [-0.694, 0.803, -13.063], [-8.292, 7.581, -13.085], [-6.99, 10.195, -13.084], [-6.788, 6.88, -11.792], [-9.637, 6.619, -11.774], [-8.085, 4.264, -11.755], [-5.221, 4.551, -11.763], [-3.63, 2.214, -11.727], [-8.356, 9.233, -11.761], [-10.958, 4.013, -11.727], [-1.023, 7.393, -11.734], [-2.329, 4.798, -11.717], [1.858, 7.681, -11.719], [-6.501, 1.916, -11.706], [-0.738, 2.478, -11.695], [-5.505, 9.446, -11.754], [-3.909, 7.133, -11.726], [0.578, 5.067, -11.718], [0.996, 3.541, -9.915], [-2.255, 3.172, -9.949], [-5.137, 3.035, -9.979], [-5.534, 7.69, -9.988], [-6.685, 5.334, -9.94], [1.997, 6.036, -9.906], [-3.861, 5.451, -9.916], [-2.496, 8.025, -9.826], [-7.093, 10.123, -9.891], [0.374, 8.407, -9.808], [-8.017, 2.576, -9.884], [-9.479, 5.069, -9.872], [-0.644, 0.88, -9.784], [-0.947, 5.693, -9.723], [2.007, 7.565, -7.786], [-1.997, 4.1, -7.731], [-9.954, 7.369, -7.586], [-5.846, 3.251, -7.648], [-5.816, 7.846, -7.59], [-5.646, 10.275, -7.923], [-1.965, 8.516, -7.464], [-9.802, 4.835, -7.454], [0.037, 0.025, -6.294], [-0.089, 3.903, -6.239], [-7.846, 3.961, -6.325], [-7.89, 7.821, -6.318], [0.047, 7.834, -6.284], [-3.931, 3.899, -6.291], [-3.881, 7.837, -6.203], [0.0, 1.96, -4.852], [0.0, 5.881, -4.852], [-7.841, 5.881, -4.852], [-7.841, 9.802, -4.852], [-3.921, 1.96, -4.852], [-3.921, 5.881, -4.852], [-3.921, 9.802, -4.852], [-5.881, 9.802, -3.465], [-9.802, 5.881, -3.465], [-5.881, 1.96, -3.465], [-5.881, 5.881, -3.465], [1.96, 5.881, -3.465], [-1.96, 1.96, -3.465], [-1.96, 5.881, -3.465], [-9.802, 3.921, -2.079], [1.96, 3.921, -2.079], [-5.881, 3.921, -2.079], [-5.881, 7.841, -2.079], [1.96, 7.841, -2.079], [-1.96, 3.921, -2.079], [-1.96, 7.841, -2.079], [-3.921, 7.841, -0.693], [-7.841, 3.921, -0.693], [0.0, 7.841, -0.693], [-3.921, 3.921, -0.693], [-7.841, 7.841, -0.693], [0.0, 0.0, -0.693], [0.0, 3.921, -0.693], [-3.921, 9.802, 0.693], [-7.841, 5.881, 0.693], [-3.921, 1.96, 0.693], [-3.921, 5.881, 0.693], [-7.841, 9.802, 0.693], [0.0, 1.96, 0.693], [0.0, 5.881, 0.693], [-1.96, 5.881, 2.079], [-5.881, 1.96, 2.079], [1.96, 5.881, 2.079], [-1.96, 1.96, 2.079], [-5.881, 5.881, 2.079], [-5.881, 9.802, 2.079], [-9.802, 5.881, 2.079], [-1.96, 7.841, 3.465], [-5.881, 3.921, 3.465], [1.96, 7.841, 3.465], [-1.96, 3.921, 3.465], [-5.881, 7.841, 3.465], [-9.802, 3.921, 3.465], [1.96, 3.921, 3.465], [0.0, 3.921, 4.852], [0.0, 7.841, 4.852], [-7.841, 7.841, 4.852], [0.0, 0.0, 4.852], [-3.921, 3.921, 4.852], [-3.921, 7.841, 4.852], [-7.841, 3.921, 4.852], [0.001, 5.897, 6.231], [-3.94, 1.956, 6.234], [-7.859, 9.821, 6.193], [-0.009, 1.963, 6.206], [-3.903, 5.879, 6.344], [-3.905, 9.775, 6.25], [-7.785, 5.857, 6.303], [-9.816, 5.806, 7.572], [-5.92, 9.735, 7.551], [1.976, 6.178, 7.587], [-1.974, 2.072, 7.574], [-1.956, 9.655, 7.678], [-1.878, 5.805, 7.736], [-5.86, 5.775, 7.847], [1.525, 4.323, 8.928], [-6.496, 7.885, 9.017], [2.023, 8.141, 9.108], [-1.742, 7.71, 9.187], [-2.086, 3.843, 9.175], [-5.999, 3.602, 9.232], [-9.796, 3.614, 9.194], [-10.046, 6.024, 9.839], [-5.616, 5.835, 10.35], [-7.878, 2.673, 10.597], [-8.49, 7.726, 10.7], [0.14, 8.333, 10.676], [-3.136, 6.302, 10.782], [-0.31, 3.379, 10.772], [-0.173, 0.936, 10.769], [-4.085, 3.681, 10.767], [-7.999, 5.309, 10.848], [-7.272, 10.08, 10.849], [0.975, 5.777, 10.878], [-4.992, 8.253, 10.922], [-4.172, 1.884, 12.746], [-7.302, 6.614, 12.827], [-8.895, 8.955, 12.827], [-1.256, 2.145, 12.817], [-10.168, 6.309, 12.835], [-8.574, 3.966, 12.837], [-1.6, 7.091, 12.842], [-5.743, 4.294, 12.84], [-3.217, 9.434, 12.841], [-2.901, 4.527, 12.842], [1.214, 7.329, 12.855], [-0.014, 4.7, 12.859], [-4.497, 6.865, 12.875], [-7.622, 11.533, 12.877], [-6.064, 9.212, 12.895], [-1.647, 8.787, 14.116], [-2.696, 1.208, 14.135], [-7.11, 3.279, 14.15], [-4.268, 3.545, 14.148], [-8.684, 5.637, 14.168], [1.49, 4.046, 14.168], [0.196, 1.466, 14.178], [-1.415, 3.793, 14.185], [2.768, 6.705, 14.195], [-0.105, 6.395, 14.192], [-7.409, 8.262, 14.204], [-6.083, 10.894, 14.209], [-2.964, 6.17, 14.199], [-4.53, 8.516, 14.22], [-5.833, 5.892, 14.214], [-4.202, 1.888, 14.929], [-1.591, 7.124, 14.962], [-10.197, 6.321, 14.974], [-3.144, 9.463, 14.968], [-5.766, 4.226, 14.969], [-1.33, 2.14, 14.971], [-8.63, 3.977, 14.982], [-7.336, 6.597, 14.989], [-8.916, 8.95, 14.989], [-2.898, 4.497, 14.98], [1.271, 7.38, 14.989], [-0.028, 4.742, 15.002], [-7.601, 11.56, 15.016], [-4.464, 6.853, 15.015], [-6.032, 9.218, 15.036], [-6.104, 10.87, 16.416], [-8.717, 5.634, 16.389], [0.165, 1.457, 16.393], [-2.718, 1.194, 16.377], [-7.421, 8.25, 16.405], [1.471, 4.06, 16.389], [-1.413, 3.797, 16.397], [-4.28, 3.538, 16.378], [-7.146, 3.277, 16.386], [2.769, 6.682, 16.401], [-0.105, 6.417, 16.392], [-2.97, 6.157, 16.396], [-5.848, 5.889, 16.402], [-1.659, 8.773, 16.371], [-4.534, 8.513, 16.41], [-7.597, 11.564, 17.813], [-10.205, 6.332, 17.806], [-1.325, 2.148, 17.804], [-4.195, 1.888, 17.794], [-8.905, 8.949, 17.811], [-0.016, 4.762, 17.806], [-2.892, 4.5, 17.806], [-5.76, 4.236, 17.804], [-8.63, 3.98, 17.81], [1.287, 7.382, 17.804], [-1.581, 7.122, 17.801], [-4.456, 6.854, 17.814], [-7.33, 6.594, 17.813], [-3.14, 9.469, 17.803], [-6.025, 9.211, 17.819], [-6.106, 10.865, 19.237], [-8.72, 5.635, 19.228], [0.164, 1.455, 19.23], [-2.711, 1.193, 19.224], [-7.414, 8.251, 19.234], [1.471, 4.068, 19.228], [-1.404, 3.805, 19.23], [-4.277, 3.543, 19.224], [-7.15, 3.282, 19.227], [2.777, 6.683, 19.232], [-0.097, 6.42, 19.229], [-2.97, 6.158, 19.23], [-5.844, 5.896, 19.233], [-1.662, 8.772, 19.223], [-4.537, 8.512, 19.236], [-7.598, 11.561, 20.639], [-10.211, 6.333, 20.635], [-1.326, 2.151, 20.636], [-4.199, 1.89, 20.634], [-8.905, 8.948, 20.638], [-0.019, 4.765, 20.636], [-2.893, 4.504, 20.636], [-5.766, 4.242, 20.636], [-8.641, 3.98, 20.637], [1.288, 7.379, 20.636], [-1.586, 7.117, 20.636], [-4.46, 6.856, 20.639], [-7.335, 6.595, 20.638], [-3.153, 9.469, 20.637], [-6.029, 9.208, 20.641], [-6.093, 10.87, 21.422], [-8.707, 5.642, 21.417], [0.179, 1.461, 21.418], [-2.696, 1.199, 21.416], [-7.401, 8.256, 21.42], [1.486, 4.074, 21.417], [-1.389, 3.813, 21.418], [-4.263, 3.551, 21.417], [-7.137, 3.29, 21.418], [2.792, 6.689, 21.419], [-0.083, 6.427, 21.418], [-2.956, 6.165, 21.42], [-5.831, 5.903, 21.42], [-1.649, 8.779, 21.416], [-4.524, 8.518, 21.422], [-7.585, 11.565, 22.826], [-10.198, 6.337, 22.823], [-1.312, 2.156, 22.826], [-4.186, 1.894, 22.826], [-8.892, 8.951, 22.826], [-0.005, 4.77, 22.826], [-2.879, 4.508, 22.827], [-5.753, 4.245, 22.826], [-8.628, 3.984, 22.825], [1.302, 7.384, 22.826], [-1.572, 7.122, 22.827], [-4.446, 6.86, 22.829], [-7.322, 6.598, 22.826], [-3.139, 9.473, 22.827], [-6.015, 9.212, 22.829], [-6.097, 10.868, 24.241], [-8.71, 5.642, 24.238], [0.174, 1.46, 24.24], [-2.7, 1.2, 24.243], [-7.404, 8.256, 24.242], [1.482, 4.076, 24.239], [-1.392, 3.814, 24.242], [-4.265, 3.551, 24.243], [-7.14, 3.288, 24.242], [2.788, 6.688, 24.241], [-0.086, 6.428, 24.242], [-2.959, 6.165, 24.244], [-5.833, 5.903, 24.242], [-1.652, 8.779, 24.243], [-4.527, 8.517, 24.244], [-7.586, 11.562, 25.658], [-10.2, 6.337, 25.652], [-1.314, 2.156, 25.66], [-4.186, 1.894, 25.664], [-8.892, 8.951, 25.659], [-0.006, 4.771, 25.66], [-2.878, 4.508, 25.663], [-5.752, 4.246, 25.66], [-8.63, 3.981, 25.655], [1.301, 7.384, 25.663], [-1.572, 7.123, 25.663], [-4.446, 6.86, 25.664], [-7.321, 6.598, 25.657], [-3.14, 9.471, 25.663], [-6.016, 9.209, 25.662], [-6.094, 10.864, 27.065], [-8.708, 5.64, 27.051], [0.178, 1.457, 27.056], [-2.694, 1.2, 27.073], [-7.401, 8.253, 27.065], [1.485, 4.074, 27.059], [-1.387, 3.814, 27.07], [-4.26, 3.551, 27.068], [-7.138, 3.288, 27.061], [2.792, 6.686, 27.067], [-0.08, 6.429, 27.068], [-2.953, 6.165, 27.071], [-5.829, 5.903, 27.068], [-1.648, 8.779, 27.074], [-4.524, 8.515, 27.074], [-7.599, 11.556, 27.854], [-10.216, 6.332, 27.843], [-1.322, 2.153, 27.86], [-4.197, 1.89, 27.865], [-8.905, 8.944, 27.857], [-0.017, 4.768, 27.86], [-2.889, 4.502, 27.863], [-5.764, 4.24, 27.858], [-8.645, 3.976, 27.848], [1.29, 7.381, 27.864], [-1.584, 7.118, 27.864], [-4.455, 6.854, 27.864], [-7.336, 6.589, 27.853], [-3.152, 9.466, 27.862], [-6.03, 9.2, 27.863]]}, "structure_relaxed_in_r2scan": {"lattice_angstrom": [[3.921, 7.841, 0.0], [-11.762, 3.921, 0.0], [-1.856, -1.202, 43.769]], "species": ["Ru", "Ru", "Ru", "Ru", "Ru", "Ru", "Ru", "Ru", "Ru", "Ru", "Ru", "Ru", "Ru", "Ru", "Ru", "B", "B", "B", "B", "B", "B", "B", "B", "B", "B", "B", "B", "B", "B", "B", "Ru", "Ru", "Ru", "Ru", "Ru", "Ru", "Ru", "Ru", "Ru", "Ru", "Ru", "Ru", "Ru", "Ru", "Ru", "Si", "Si", "Si", "Si", "Si", "Si", "Si", "Ge", "Ge", "Ge", "Ge", "Ge", "Ge", "Ge", "Ge", "Ge", "Ge", "Ge", "Ge", "Ge", "Ge", "Si", "Si", "Si", "Si", "Si", "Si", "Si", "Si", "Ge", "Ge", "Ge", "Ge", "Ge", "Ge", "Ge", "Si", "Si", "Si", "Si", "Si", "Si", "Si", "Ge", "Ge", "Ge", "Ge", "Ge", "Ge", "Ge", "Si", "Si", "Si", "Si", "Si", "Si", "Si", "Ge", "Ge", "Ge", "Ge", "Ge", "Ge", "Ge", "Si", "Si", "Si", "Si", "Si", "Si", "Si", "Ge", "Ge", "Ge", "Ge", "Ge", "Ge", "Ge", "Si", "Si", "Si", "Si", "Si", "Si", "Si", "Ge", "Ge", "Ge", "Ge", "Ge", "Ge", "Ge", "Si", "Si", "Si", "Si", "Si", "Si", "Si", "Ge", "Ge", "Ge", "Ge", "Ge", "Ge", "Ge", "Ru", "Ru", "Ge", "Si", "Si", "Ge", "Si", "Si", "Si", "Si", "Ge", "Ge", "Si", "Ru", "Ru", "Ru", "Ru", "Ru", "Ru", "Ru", "Ru", "Ru", "Ru", "Ru", "Ru", "Ru", "Ru", "Ru", "B", "B", "B", "B", "B", "B", "B", "B", "B", "B", "B", "B", "B", "B", "B", "B", "B", "B", "B", "B", "B", "B", "B", "B", "B", "B", "B", "B", "B", "B", "Ru", "Ru", "Ru", "Ru", "Ru", "Ru", "Ru", "Ru", "Ru", "Ru", "Ru", "Ru", "Ru", "Ru", "Ru", "B", "B", "B", "B", "B", "B", "B", "B", "B", "B", "B", "B", "B", "B", "B", "Ru", "Ru", "Ru", "Ru", "Ru", "Ru", "Ru", "Ru", "Ru", "Ru", "Ru", "Ru", "Ru", "Ru", "Ru", "B", "B", "B", "B", "B", "B", "B", "B", "B", "B", "B", "B", "B", "B", "B", "B", "B", "B", "B", "B", "B", "B", "B", "B", "B", "B", "B", "B", "B", "B", "Ru", "Ru", "Ru", "Ru", "Ru", "Ru", "Ru", "Ru", "Ru", "Ru", "Ru", "Ru", "Ru", "Ru", "Ru", "B", "B", "B", "B", "B", "B", "B", "B", "B", "B", "B", "B", "B", "B", "B", "Ru", "Ru", "Ru", "Ru", "Ru", "Ru", "Ru", "Ru", "Ru", "Ru", "Ru", "Ru", "Ru", "Ru", "Ru", "B", "B", "B", "B", "B", "B", "B", "B", "B", "B", "B", "B", "B", "B", "B", "B", "B", "B", "B", "B", "B", "B", "B", "B", "B", "B", "B", "B", "B", "B"], "cartesian_positions_angstrom": [[-9.743, 6.578, -14.569], [-6.874, 6.846, -14.58], [-8.172, 4.213, -14.56], [-8.439, 9.192, -14.543], [-11.054, 3.961, -14.555], [-5.293, 4.493, -14.566], [1.763, 7.632, -14.552], [-2.41, 4.754, -14.56], [-0.842, 2.407, -14.564], [-3.729, 2.139, -14.537], [-1.104, 7.361, -14.551], [-6.603, 1.864, -14.536], [-5.564, 9.45, -14.558], [-3.98, 7.106, -14.535], [0.465, 5.014, -14.542], [-6.803, 5.191, -13.164], [-5.223, 2.834, -13.113], [-3.905, 5.449, -13.124], [0.532, 3.354, -13.086], [-5.492, 7.756, -13.119], [-2.335, 3.084, -13.121], [-9.663, 4.891, -13.136], [-1.005, 5.704, -13.103], [0.259, 8.322, -13.093], [-8.101, 2.545, -13.09], [-2.597, 8.044, -13.085], [1.83, 5.986, -13.079], [-0.776, 0.761, -13.116], [-8.373, 7.518, -13.114], [-7.081, 10.14, -13.092], [-6.892, 6.822, -11.785], [-9.737, 6.59, -11.764], [-8.16, 4.237, -11.729], [-5.317, 4.518, -11.761], [-3.725, 2.184, -11.684], [-8.497, 9.158, -11.688], [-11.039, 3.99, -11.73], [-1.111, 7.352, -11.726], [-2.397, 4.759, -11.745], [1.769, 7.666, -11.728], [-6.569, 1.879, -11.686], [-0.852, 2.434, -11.754], [-5.597, 9.406, -11.747], [-4.007, 7.077, -11.659], [0.508, 5.012, -11.669], [1.889, 3.926, -9.857], [-2.274, 3.169, -9.961], [-5.237, 3.043, -9.951], [-5.671, 7.679, -9.999], [-6.791, 5.296, -9.901], [1.9, 6.268, -9.828], [-3.93, 5.34, -9.897], [-2.538, 7.989, -9.81], [-7.123, 10.119, -9.892], [0.247, 8.39, -9.803], [-8.116, 2.511, -9.9], [-9.626, 5.0, -9.896], [-0.781, 0.925, -9.845], [-1.034, 5.588, -9.779], [2.045, 7.689, -7.748], [-1.997, 4.121, -7.743], [-9.827, 7.391, -7.495], [-5.838, 3.249, -7.588], [-5.8, 7.734, -7.594], [-5.655, 10.202, -7.882], [-1.95, 8.505, -7.455], [-9.755, 4.883, -7.466], [0.082, 0.042, -6.293], [-0.056, 3.915, -6.264], [-7.835, 3.949, -6.328], [-7.82, 7.818, -6.263], [0.062, 7.843, -6.272], [-3.914, 3.914, -6.276], [-3.87, 7.828, -6.198], [0.0, 1.96, -4.852], [0.0, 5.881, -4.852], [-7.841, 5.881, -4.852], [-7.841, 9.802, -4.852], [-3.921, 1.96, -4.852], [-3.921, 5.881, -4.852], [-3.921, 9.802, -4.852], [-5.881, 9.802, -3.465], [-9.802, 5.881, -3.465], [-5.881, 1.96, -3.465], [-5.881, 5.881, -3.465], [1.96, 5.881, -3.465], [-1.96, 1.96, -3.465], [-1.96, 5.881, -3.465], [-9.802, 3.921, -2.079], [1.96, 3.921, -2.079], [-5.881, 3.921, -2.079], [-5.881, 7.841, -2.079], [1.96, 7.841, -2.079], [-1.96, 3.921, -2.079], [-1.96, 7.841, -2.079], [-3.921, 7.841, -0.693], [-7.841, 3.921, -0.693], [0.0, 7.841, -0.693], [-3.921, 3.921, -0.693], [-7.841, 7.841, -0.693], [0.0, 0.0, -0.693], [0.0, 3.921, -0.693], [-3.921, 9.802, 0.693], [-7.841, 5.881, 0.693], [-3.921, 1.96, 0.693], [-3.921, 5.881, 0.693], [-7.841, 9.802, 0.693], [0.0, 1.96, 0.693], [0.0, 5.881, 0.693], [-1.96, 5.881, 2.079], [-5.881, 1.96, 2.079], [1.96, 5.881, 2.079], [-1.96, 1.96, 2.079], [-5.881, 5.881, 2.079], [-5.881, 9.802, 2.079], [-9.802, 5.881, 2.079], [-1.96, 7.841, 3.465], [-5.881, 3.921, 3.465], [1.96, 7.841, 3.465], [-1.96, 3.921, 3.465], [-5.881, 7.841, 3.465], [-9.802, 3.921, 3.465], [1.96, 3.921, 3.465], [0.0, 3.921, 4.852], [0.0, 7.841, 4.852], [-7.841, 7.841, 4.852], [0.0, 0.0, 4.852], [-3.921, 3.921, 4.852], [-3.921, 7.841, 4.852], [-7.841, 3.921, 4.852], [0.005, 5.89, 6.224], [-3.938, 1.963, 6.22], [-7.865, 9.818, 6.182], [-0.036, 1.955, 6.203], [-3.927, 5.88, 6.347], [-3.904, 9.787, 6.234], [-7.808, 5.864, 6.319], [-9.864, 5.864, 7.563], [-5.919, 9.763, 7.517], [1.985, 6.175, 7.582], [-1.989, 2.047, 7.575], [-1.954, 9.693, 7.643], [-1.881, 5.82, 7.688], [-5.883, 5.822, 7.869], [1.612, 4.268, 8.914], [-6.411, 7.928, 9.045], [1.942, 8.111, 9.138], [-1.788, 7.744, 9.108], [-2.09, 3.855, 9.133], [-5.97, 3.635, 9.248], [-9.822, 3.614, 9.198], [-10.06, 5.996, 9.875], [-5.698, 5.791, 10.452], [-7.856, 2.688, 10.613], [-8.416, 7.661, 10.723], [-0.002, 8.226, 10.748], [-3.037, 6.381, 10.866], [-0.348, 3.39, 10.788], [-0.243, 0.938, 10.808], [-4.027, 3.759, 10.786], [-8.048, 5.245, 10.896], [-7.223, 10.116, 10.907], [1.101, 5.715, 10.925], [-4.974, 8.279, 10.965], [-4.152, 1.87, 12.739], [-7.292, 6.59, 12.813], [-8.856, 8.967, 12.78], [-1.249, 2.159, 12.81], [-10.183, 6.3, 12.808], [-8.554, 3.938, 12.849], [-1.598, 7.107, 12.85], [-5.738, 4.303, 12.836], [-3.204, 9.422, 12.835], [-2.903, 4.508, 12.843], [1.227, 7.334, 12.847], [-0.006, 4.698, 12.858], [-4.485, 6.853, 12.863], [-7.617, 11.547, 12.882], [-6.051, 9.236, 12.907], [-1.633, 8.779, 14.149], [-2.688, 1.21, 14.154], [-7.089, 3.28, 14.184], [-4.266, 3.541, 14.176], [-8.699, 5.638, 14.181], [1.505, 4.046, 14.17], [0.201, 1.48, 14.198], [-1.412, 3.807, 14.21], [2.777, 6.706, 14.212], [-0.103, 6.407, 14.209], [-7.399, 8.263, 14.217], [-6.08, 10.899, 14.241], [-2.944, 6.166, 14.224], [-4.52, 8.517, 14.235], [-5.827, 5.902, 14.236], [-4.196, 1.89, 14.931], [-1.578, 7.123, 14.982], [-10.197, 6.33, 14.97], [-3.133, 9.459, 14.969], [-5.757, 4.226, 14.978], [-1.328, 2.149, 14.973], [-8.628, 3.974, 14.998], [-7.34, 6.597, 14.982], [-8.909, 8.953, 14.972], [-2.896, 4.502, 14.988], [1.276, 7.382, 14.988], [-0.018, 4.752, 15.003], [-7.597, 11.566, 15.024], [-4.454, 6.85, 15.006], [-6.029, 9.223, 15.043], [-6.095, 10.873, 16.422], [-8.712, 5.64, 16.386], [0.174, 1.468, 16.392], [-2.709, 1.201, 16.376], [-7.411, 8.255, 16.399], [1.488, 4.067, 16.383], [-1.401, 3.805, 16.4], [-4.269, 3.546, 16.384], [-7.134, 3.281, 16.39], [2.779, 6.687, 16.398], [-0.086, 6.425, 16.398], [-2.952, 6.167, 16.402], [-5.842, 5.897, 16.403], [-1.646, 8.776, 16.381], [-4.524, 8.516, 16.406], [-7.6, 11.565, 17.808], [-10.206, 6.335, 17.799], [-1.326, 2.149, 17.801], [-4.198, 1.892, 17.799], [-8.905, 8.95, 17.807], [-0.013, 4.762, 17.8], [-2.892, 4.506, 17.802], [-5.762, 4.242, 17.803], [-8.63, 3.981, 17.807], [1.289, 7.386, 17.807], [-1.58, 7.122, 17.807], [-4.457, 6.849, 17.807], [-7.331, 6.592, 17.808], [-3.142, 9.468, 17.804], [-6.027, 9.208, 17.816], [-6.098, 10.869, 19.224], [-8.712, 5.638, 19.214], [0.173, 1.458, 19.215], [-2.702, 1.199, 19.211], [-7.407, 8.251, 19.218], [1.482, 4.071, 19.212], [-1.395, 3.808, 19.217], [-4.269, 3.547, 19.215], [-7.141, 3.285, 19.217], [2.785, 6.686, 19.217], [-0.089, 6.421, 19.216], [-2.961, 6.161, 19.22], [-5.836, 5.9, 19.222], [-1.653, 8.777, 19.214], [-4.529, 8.512, 19.22], [-7.596, 11.561, 20.616], [-10.209, 6.333, 20.613], [-1.322, 2.152, 20.614], [-4.197, 1.891, 20.616], [-8.902, 8.947, 20.616], [-0.016, 4.764, 20.615], [-2.89, 4.503, 20.618], [-5.765, 4.242, 20.618], [-8.64, 3.98, 20.616], [1.29, 7.379, 20.614], [-1.583, 7.117, 20.618], [-4.457, 6.855, 20.621], [-7.334, 6.593, 20.618], [-3.151, 9.469, 20.617], [-6.026, 9.209, 20.618], [-6.09, 10.87, 21.402], [-8.704, 5.641, 21.398], [0.183, 1.46, 21.398], [-2.692, 1.198, 21.396], [-7.397, 8.255, 21.4], [1.49, 4.073, 21.396], [-1.385, 3.812, 21.4], [-4.26, 3.551, 21.4], [-7.135, 3.289, 21.4], [2.795, 6.688, 21.398], [-0.078, 6.425, 21.397], [-2.952, 6.164, 21.402], [-5.828, 5.902, 21.403], [-1.646, 8.778, 21.398], [-4.522, 8.516, 21.401], [-7.587, 11.563, 22.801], [-10.2, 6.336, 22.799], [-1.313, 2.154, 22.8], [-4.188, 1.892, 22.802], [-8.894, 8.949, 22.802], [-0.005, 4.768, 22.802], [-2.88, 4.506, 22.805], [-5.756, 4.244, 22.804], [-8.631, 3.984, 22.802], [1.299, 7.382, 22.801], [-1.573, 7.121, 22.804], [-4.448, 6.859, 22.806], [-7.325, 6.596, 22.803], [-3.143, 9.471, 22.804], [-6.018, 9.211, 22.804], [-6.092, 10.866, 24.22], [-8.706, 5.641, 24.221], [0.18, 1.456, 24.22], [-2.695, 1.198, 24.222], [-7.4, 8.253, 24.22], [1.487, 4.073, 24.222], [-1.385, 3.812, 24.223], [-4.261, 3.55, 24.223], [-7.136, 3.286, 24.222], [2.793, 6.685, 24.22], [-0.08, 6.425, 24.222], [-2.953, 6.164, 24.223], [-5.827, 5.902, 24.223], [-1.65, 8.778, 24.222], [-4.523, 8.514, 24.223], [-7.59, 11.56, 25.621], [-10.205, 6.336, 25.618], [-1.317, 2.154, 25.62], [-4.193, 1.892, 25.624], [-8.897, 8.948, 25.624], [-0.008, 4.77, 25.626], [-2.882, 4.507, 25.627], [-5.758, 4.246, 25.626], [-8.635, 3.98, 25.62], [1.296, 7.382, 25.622], [-1.576, 7.123, 25.628], [-4.449, 6.859, 25.63], [-7.324, 6.596, 25.622], [-3.146, 9.47, 25.628], [-6.02, 9.207, 25.625], [-6.096, 10.862, 27.031], [-8.708, 5.641, 27.02], [0.177, 1.455, 27.024], [-2.696, 1.2, 27.029], [-7.403, 8.251, 27.03], [1.484, 4.072, 27.037], [-1.385, 3.813, 27.038], [-4.262, 3.552, 27.03], [-7.139, 3.289, 27.029], [2.79, 6.683, 27.033], [-0.082, 6.428, 27.036], [-2.953, 6.165, 27.036], [-5.83, 5.906, 27.044], [-1.652, 8.779, 27.044], [-4.526, 8.514, 27.043], [-7.603, 11.556, 27.803], [-10.22, 6.331, 27.798], [-1.325, 2.152, 27.8], [-4.201, 1.891, 27.807], [-8.912, 8.942, 27.81], [-0.019, 4.769, 27.811], [-2.889, 4.503, 27.811], [-5.766, 4.243, 27.811], [-8.649, 3.98, 27.799], [1.285, 7.383, 27.806], [-1.586, 7.119, 27.815], [-4.458, 6.854, 27.815], [-7.34, 6.593, 27.806], [-3.159, 9.469, 27.814], [-6.036, 9.198, 27.812]]}}, {"contact_face": "(0001)", "contact_strains_percent": [5.9, -1.1], "area_angstrom2": 92.2, "formula": "B108Ge51Ru85Si49", "electron_barrier_eV": 0.75, "hole_barrier_eV": 0.28, "interface_energy_J_per_m2": 1.16, "depth_of_the_deepest_atom_whose_bonding_differs_from_the_bulks_angstrom": 5.5, "k_mesh": [4, 4, 1], "largest_force_eV_per_angstrom": 0.073, "relaxation_settled": true, "thickest_mixed_layer_angstrom": 0.7, "contact_atoms": 193, "contact_atoms_over_3.6_angstrom_from_the_semiconductors": 146, "structure_from_the_learned_potential": {"lattice_angstrom": [[3.921, 7.841, 0.0], [-7.841, 7.841, 0.0], [0.928, -3.792, 43.306]], "species": ["Ru", "Ru", "Ru", "Ru", "Ru", "Ru", "Ru", "Ru", "Ru", "Ru", "Ru", "Ru", "B", "B", "B", "B", "B", "B", "B", "B", "B", "B", "B", "B", "Ru", "Ru", "Ru", "Ru", "Ru", "Ru", "Ru", "Ru", "Ru", "Ru", "Ru", "Ru", "Si", "Si", "Si", "Si", "Si", "Si", "Ge", "Ge", "Ge", "Ge", "Ge", "Ge", "Ge", "Ge", "Ge", "Ge", "Ge", "Si", "Ge", "Si", "Si", "Si", "Si", "Si", "Si", "Ge", "Ge", "Ge", "Ge", "Ge", "Ge", "Si", "Si", "Si", "Si", "Si", "Si", "Ge", "Ge", "Ge", "Ge", "Ge", "Ge", "Si", "Si", "Si", "Si", "Si", "Si", "Ge", "Ge", "Ge", "Ge", "Ge", "Ge", "Si", "Si", "Si", "Si", "Si", "Si", "Ge", "Ge", "Ge", "Ge", "Ge", "Ge", "Si", "Si", "Si", "Si", "Si", "Si", "Ge", "Ge", "Ge", "Ge", "Ge", "Ge", "Si", "Si", "Si", "Si", "Si", "Si", "Ge", "Ge", "Ge", "Ge", "Ge", "Ge", "Ru", "Ge", "Si", "Si", "Si", "Si", "Si", "Ge", "Ge", "Si", "Ru", "Ru", "Ru", "Ru", "Ru", "Ru", "Ru", "Ru", "Ru", "Ru", "Ru", "Ru", "B", "B", "B", "B", "B", "B", "B", "B", "B", "B", "B", "B", "B", "B", "B", "B", "B", "B", "B", "B", "B", "B", "B", "B", "Ru", "Ru", "Ru", "Ru", "Ru", "Ru", "Ru", "Ru", "Ru", "Ru", "Ru", "Ru", "B", "B", "B", "B", "B", "B", "B", "B", "B", "B", "B", "B", "Ru", "Ru", "Ru", "Ru", "Ru", "Ru", "Ru", "Ru", "Ru", "Ru", "Ru", "Ru", "B", "B", "B", "B", "B", "B", "B", "B", "B", "B", "B", "B", "B", "B", "B", "B", "B", "B", "B", "B", "B", "B", "B", "B", "Ru", "Ru", "Ru", "Ru", "Ru", "Ru", "Ru", "Ru", "Ru", "Ru", "Ru", "Ru", "B", "B", "B", "B", "B", "B", "B", "B", "B", "B", "B", "B", "Ru", "Ru", "Ru", "Ru", "Ru", "Ru", "Ru", "Ru", "Ru", "Ru", "Ru", "Ru", "B", "B", "B", "B", "B", "B", "B", "B", "B", "B", "B", "B", "B", "B", "B", "B", "B", "B", "B", "B", "B", "B", "B", "B"], "cartesian_positions_angstrom": [[-1.523, 11.454, -14.456], [-2.834, 8.845, -14.445], [-2.513, 3.606, -14.46], [-5.776, 8.838, -14.431], [1.742, 6.203, -14.444], [-4.462, 11.443, -14.43], [0.433, 3.593, -14.433], [0.106, 8.824, -14.455], [-0.873, 0.974, -14.455], [-1.201, 6.218, -14.443], [-4.144, 6.236, -14.432], [-3.159, 14.061, -14.426], [1.861, 4.463, -12.992], [-1.09, 4.483, -13.016], [-3.025, 12.326, -12.991], [-4.354, 9.705, -12.971], [1.529, 9.686, -13.018], [-2.728, 7.126, -12.991], [-4.039, 4.515, -13.001], [-1.407, 9.711, -12.995], [-5.665, 7.12, -12.976], [3.162, 7.062, -12.992], [0.231, 7.075, -12.987], [0.536, 1.858, -12.989], [-1.517, 11.45, -11.68], [-2.821, 8.86, -11.649], [-2.523, 3.607, -11.703], [1.744, 6.175, -11.652], [-5.789, 8.853, -11.623], [0.405, 3.59, -11.627], [-4.442, 11.437, -11.618], [0.095, 8.812, -11.68], [-1.224, 6.221, -11.647], [-0.888, 0.957, -11.687], [-4.152, 6.278, -11.62], [-3.13, 14.047, -11.604], [-2.655, 7.192, -9.968], [1.878, 4.437, -9.962], [-2.914, 12.263, -9.946], [-5.642, 7.201, -9.93], [-1.167, 4.467, -9.976], [1.507, 9.736, -10.051], [-3.997, 4.49, -9.81], [3.14, 7.102, -9.818], [0.245, 7.058, -9.779], [-4.312, 9.744, -9.659], [-1.36, 9.712, -9.68], [0.477, 1.879, -9.753], [-2.005, 7.295, -7.613], [-1.932, 4.666, -7.604], [-2.077, 12.426, -7.597], [1.925, 4.696, -7.569], [-5.887, 7.125, -7.539], [1.978, 7.256, -7.576], [2.549, 9.828, -7.891], [-0.02, -0.055, -6.268], [0.007, 3.978, -6.284], [0.023, 7.799, -6.297], [-3.955, 3.972, -6.325], [-3.943, 7.79, -6.274], [-3.994, 11.817, -6.274], [0.0, 1.96, -4.852], [0.0, 5.881, -4.852], [0.0, 9.802, -4.852], [-3.921, 5.881, -4.852], [-3.921, 9.802, -4.852], [-3.921, 13.722, -4.852], [-1.96, 13.722, -3.465], [-5.881, 9.802, -3.465], [1.96, 5.881, -3.465], [1.96, 9.802, -3.465], [-1.96, 5.881, -3.465], [-1.96, 9.802, -3.465], [-5.881, 7.841, -2.079], [1.96, 3.921, -2.079], [1.96, 7.841, -2.079], [-1.96, 3.921, -2.079], [-1.96, 7.841, -2.079], [-1.96, 11.762, -2.079], [-3.921, 3.921, -0.693], [-3.921, 7.841, -0.693], [-3.921, 11.762, -0.693], [0.0, 0.0, -0.693], [0.0, 3.921, -0.693], [0.0, 7.841, -0.693], [-3.921, 5.881, 0.693], [-3.921, 9.802, 0.693], [-3.921, 13.722, 0.693], [0.0, 1.96, 0.693], [0.0, 5.881, 0.693], [0.0, 9.802, 0.693], [1.96, 9.802, 2.079], [-1.96, 5.881, 2.079], [-1.96, 9.802, 2.079], [-5.881, 5.881, 2.079], [-5.881, 9.802, 2.079], [1.96, 5.881, 2.079], [-1.96, 3.921, 3.465], [-1.96, 7.841, 3.465], [-1.96, 11.762, 3.465], [-5.881, 7.841, 3.465], [1.96, 3.921, 3.465], [1.96, 7.841, 3.465], [0.0, 0.0, 4.852], [0.0, 3.921, 4.852], [0.0, 7.841, 4.852], [-3.921, 3.921, 4.852], [-3.921, 7.841, 4.852], [-3.921, 11.762, 4.852], [0.033, 1.953, 6.301], [-0.068, 5.875, 6.231], [0.011, 9.798, 6.272], [-3.858, 5.887, 6.229], [-3.955, 9.805, 6.315], [-3.923, 13.721, 6.158], [-5.877, 5.959, 7.472], [1.951, 5.836, 7.476], [-1.95, 9.938, 7.673], [1.973, 9.664, 7.684], [-1.966, 5.866, 7.729], [-5.897, 9.782, 7.82], [-1.919, 12.007, 8.963], [1.976, 7.598, 9.015], [1.958, 4.057, 9.023], [-5.955, 7.686, 9.075], [-1.976, 3.425, 9.464], [-1.94, 8.419, 9.517], [-1.967, 5.908, 9.989], [-3.889, 12.33, 10.441], [-3.968, 15.073, 10.542], [0.144, 7.228, 10.6], [-4.107, 7.209, 10.597], [-4.089, 4.618, 10.611], [0.195, 4.65, 10.609], [0.07, 9.853, 10.683], [-0.196, 2.124, 10.774], [-3.617, 9.618, 10.882], [-4.92, 8.491, 12.668], [-3.449, 5.925, 12.67], [1.07, 3.327, 12.672], [-0.434, 5.903, 12.673], [-2.468, 13.798, 12.687], [-1.801, 3.308, 12.694], [2.512, 5.906, 12.684], [-3.748, 11.14, 12.694], [0.792, 8.502, 12.697], [-2.097, 8.591, 12.707], [-0.124, 0.603, 12.692], [-0.742, 11.146, 12.703], [-5.206, 10.275, 13.968], [-1.918, 5.05, 13.983], [-4.866, 5.052, 13.987], [2.33, 7.639, 13.988], [-0.3, 2.403, 13.989], [1.023, 5.04, 13.988], [-6.463, 7.66, 13.996], [-3.879, 12.893, 13.996], [-2.23, 10.291, 14.002], [-3.526, 7.66, 14.001], [0.696, 10.261, 14.011], [-0.598, 7.644, 14.011], [-2.428, 13.768, 14.791], [-1.779, 3.308, 14.793], [2.468, 5.916, 14.79], [-3.411, 5.923, 14.792], [-5.043, 8.546, 14.796], [1.157, 3.3, 14.79], [-0.469, 5.916, 14.794], [-2.092, 8.546, 14.804], [-3.743, 11.15, 14.809], [-0.8, 11.162, 14.819], [0.849, 8.527, 14.818], [-0.138, 0.683, 14.811], [-1.904, 5.039, 16.174], [-0.274, 2.424, 16.175], [-6.471, 7.654, 16.181], [-4.847, 5.05, 16.178], [0.712, 10.268, 16.184], [2.348, 7.644, 16.182], [-3.865, 12.886, 16.177], [-2.232, 10.272, 16.185], [-0.594, 7.651, 16.185], [1.038, 5.035, 16.173], [-5.176, 10.269, 16.176], [-3.531, 7.659, 16.176], [-1.789, 3.305, 17.576], [-0.153, 0.687, 17.579], [-2.443, 13.762, 17.578], [-0.808, 11.149, 17.581], [0.827, 8.529, 17.581], [2.459, 5.914, 17.577], [-3.753, 11.146, 17.578], [-2.114, 8.534, 17.58], [-0.481, 5.914, 17.576], [1.149, 3.302, 17.575], [-5.052, 8.534, 17.577], [-3.421, 5.92, 17.577], [-1.903, 5.041, 18.983], [-0.27, 2.427, 18.983], [-6.476, 7.656, 18.985], [-4.843, 5.043, 18.984], [0.711, 10.27, 18.987], [2.345, 7.654, 18.985], [-3.864, 12.883, 18.984], [-2.23, 10.27, 18.987], [-0.596, 7.655, 18.986], [1.037, 5.04, 18.982], [-5.171, 10.269, 18.983], [-3.535, 7.656, 18.985], [-1.776, 3.311, 20.362], [-0.142, 0.697, 20.362], [-2.43, 13.766, 20.363], [-0.796, 11.153, 20.364], [0.838, 8.539, 20.363], [2.471, 5.924, 20.361], [-3.737, 11.152, 20.363], [-2.102, 8.539, 20.364], [-0.469, 5.925, 20.361], [1.164, 3.31, 20.361], [-5.043, 8.538, 20.363], [-3.409, 5.925, 20.363], [-1.912, 5.042, 21.143], [-0.278, 2.428, 21.143], [-6.486, 7.655, 21.144], [-4.852, 5.042, 21.145], [0.702, 10.27, 21.145], [2.335, 7.655, 21.144], [-3.872, 12.883, 21.144], [-2.238, 10.27, 21.146], [-0.604, 7.656, 21.144], [1.028, 5.041, 21.142], [-5.179, 10.269, 21.144], [-3.545, 7.656, 21.144], [-1.785, 3.309, 22.524], [-0.151, 0.694, 22.522], [-2.438, 13.763, 22.524], [-0.805, 11.15, 22.526], [0.829, 8.537, 22.523], [2.462, 5.922, 22.521], [-3.746, 11.149, 22.524], [-2.112, 8.536, 22.525], [-0.478, 5.923, 22.522], [1.155, 3.308, 22.522], [-5.052, 8.535, 22.524], [-3.418, 5.923, 22.524], [-1.9, 5.048, 23.924], [-0.266, 2.433, 23.923], [-6.473, 7.659, 23.924], [-4.84, 5.047, 23.926], [0.714, 10.277, 23.925], [2.348, 7.661, 23.922], [-3.86, 12.886, 23.923], [-2.225, 10.275, 23.926], [-0.592, 7.662, 23.923], [1.041, 5.046, 23.921], [-5.167, 10.272, 23.924], [-3.532, 7.661, 23.926], [-1.787, 3.311, 25.326], [-0.152, 0.694, 25.324], [-2.44, 13.761, 25.326], [-0.807, 11.151, 25.33], [0.827, 8.54, 25.323], [2.461, 5.92, 25.32], [-3.747, 11.145, 25.325], [-2.115, 8.537, 25.328], [-0.48, 5.924, 25.322], [1.154, 3.306, 25.323], [-5.054, 8.532, 25.327], [-3.421, 5.923, 25.328], [-1.913, 5.043, 26.703], [-0.28, 2.426, 26.704], [-6.488, 7.65, 26.708], [-4.855, 5.042, 26.71], [0.7, 10.272, 26.709], [2.334, 7.653, 26.697], [-3.875, 12.876, 26.7], [-2.24, 10.267, 26.712], [-0.605, 7.657, 26.7], [1.027, 5.038, 26.698], [-5.182, 10.261, 26.703], [-3.547, 7.653, 26.71], [-1.778, 3.314, 27.494], [-0.146, 0.693, 27.489], [-2.436, 13.758, 27.49], [-0.802, 11.155, 27.499], [0.836, 8.543, 27.486], [2.469, 5.919, 27.484], [-3.741, 11.141, 27.49], [-2.105, 8.537, 27.495], [-0.469, 5.925, 27.484], [1.163, 3.303, 27.488], [-5.046, 8.528, 27.495], [-3.414, 5.924, 27.495]]}, "structure_relaxed_in_r2scan": {"lattice_angstrom": [[3.921, 7.841, 0.0], [-7.841, 7.841, 0.0], [0.95, -3.773, 43.229]], "species": ["Ru", "Ru", "Ru", "Ru", "Ru", "Ru", "Ru", "Ru", "Ru", "Ru", "Ru", "Ru", "B", "B", "B", "B", "B", "B", "B", "B", "B", "B", "B", "B", "Ru", "Ru", "Ru", "Ru", "Ru", "Ru", "Ru", "Ru", "Ru", "Ru", "Ru", "Ru", "Si", "Si", "Si", "Si", "Si", "Si", "Ge", "Ge", "Ge", "Ge", "Ge", "Ge", "Ge", "Ge", "Ge", "Ge", "Ge", "Si", "Ge", "Si", "Si", "Si", "Si", "Si", "Si", "Ge", "Ge", "Ge", "Ge", "Ge", "Ge", "Si", "Si", "Si", "Si", "Si", "Si", "Ge", "Ge", "Ge", "Ge", "Ge", "Ge", "Si", "Si", "Si", "Si", "Si", "Si", "Ge", "Ge", "Ge", "Ge", "Ge", "Ge", "Si", "Si", "Si", "Si", "Si", "Si", "Ge", "Ge", "Ge", "Ge", "Ge", "Ge", "Si", "Si", "Si", "Si", "Si", "Si", "Ge", "Ge", "Ge", "Ge", "Ge", "Ge", "Si", "Si", "Si", "Si", "Si", "Si", "Ge", "Ge", "Ge", "Ge", "Ge", "Ge", "Ru", "Ge", "Si", "Si", "Si", "Si", "Si", "Ge", "Ge", "Si", "Ru", "Ru", "Ru", "Ru", "Ru", "Ru", "Ru", "Ru", "Ru", "Ru", "Ru", "Ru", "B", "B", "B", "B", "B", "B", "B", "B", "B", "B", "B", "B", "B", "B", "B", "B", "B", "B", "B", "B", "B", "B", "B", "B", "Ru", "Ru", "Ru", "Ru", "Ru", "Ru", "Ru", "Ru", "Ru", "Ru", "Ru", "Ru", "B", "B", "B", "B", "B", "B", "B", "B", "B", "B", "B", "B", "Ru", "Ru", "Ru", "Ru", "Ru", "Ru", "Ru", "Ru", "Ru", "Ru", "Ru", "Ru", "B", "B", "B", "B", "B", "B", "B", "B", "B", "B", "B", "B", "B", "B", "B", "B", "B", "B", "B", "B", "B", "B", "B", "B", "Ru", "Ru", "Ru", "Ru", "Ru", "Ru", "Ru", "Ru", "Ru", "Ru", "Ru", "Ru", "B", "B", "B", "B", "B", "B", "B", "B", "B", "B", "B", "B", "Ru", "Ru", "Ru", "Ru", "Ru", "Ru", "Ru", "Ru", "Ru", "Ru", "Ru", "Ru", "B", "B", "B", "B", "B", "B", "B", "B", "B", "B", "B", "B", "B", "B", "B", "B", "B", "B", "B", "B", "B", "B", "B", "B"], "cartesian_positions_angstrom": [[-1.511, 11.447, -14.433], [-2.835, 8.847, -14.416], [-2.508, 3.602, -14.44], [-5.771, 8.847, -14.401], [1.746, 6.206, -14.423], [-4.452, 11.446, -14.398], [0.441, 3.598, -14.408], [0.105, 8.823, -14.423], [-0.873, 0.982, -14.431], [-1.196, 6.218, -14.415], [-4.141, 6.239, -14.392], [-3.15, 14.068, -14.39], [1.898, 4.461, -12.998], [-1.065, 4.478, -13.029], [-2.987, 12.332, -12.995], [-4.332, 9.706, -12.971], [1.537, 9.681, -13.022], [-2.704, 7.128, -12.983], [-4.009, 4.513, -13.018], [-1.382, 9.699, -13.007], [-5.633, 7.128, -12.952], [3.188, 7.07, -13.006], [0.247, 7.08, -13.002], [0.558, 1.863, -12.997], [-1.486, 11.424, -11.673], [-2.819, 8.883, -11.628], [-2.524, 3.598, -11.696], [1.74, 6.178, -11.66], [-5.797, 8.884, -11.6], [0.404, 3.608, -11.612], [-4.414, 11.428, -11.587], [0.078, 8.808, -11.632], [-1.219, 6.206, -11.632], [-0.897, 0.968, -11.675], [-4.14, 6.271, -11.574], [-3.133, 14.067, -11.582], [-2.616, 7.222, -9.968], [1.905, 4.449, -9.972], [-2.86, 12.283, -9.955], [-5.646, 7.222, -9.915], [-1.183, 4.457, -9.967], [1.528, 9.739, -10.041], [-3.975, 4.465, -9.804], [3.119, 7.107, -9.846], [0.28, 7.032, -9.796], [-4.302, 9.741, -9.63], [-1.366, 9.748, -9.664], [0.474, 1.917, -9.789], [-2.007, 7.282, -7.582], [-1.956, 4.686, -7.595], [-2.081, 12.442, -7.589], [1.917, 4.608, -7.554], [-5.9, 7.14, -7.514], [1.931, 7.115, -7.596], [2.684, 9.828, -7.868], [-0.063, -0.05, -6.294], [-0.015, 3.962, -6.276], [0.021, 7.798, -6.3], [-3.971, 3.978, -6.33], [-3.952, 7.796, -6.257], [-3.982, 11.811, -6.264], [0.0, 1.96, -4.852], [0.0, 5.881, -4.852], [0.0, 9.802, -4.852], [-3.921, 5.881, -4.852], [-3.921, 9.802, -4.852], [-3.921, 13.722, -4.852], [-1.96, 13.722, -3.465], [-5.881, 9.802, -3.465], [1.96, 5.881, -3.465], [1.96, 9.802, -3.465], [-1.96, 5.881, -3.465], [-1.96, 9.802, -3.465], [-5.881, 7.841, -2.079], [1.96, 3.921, -2.079], [1.96, 7.841, -2.079], [-1.96, 3.921, -2.079], [-1.96, 7.841, -2.079], [-1.96, 11.762, -2.079], [-3.921, 3.921, -0.693], [-3.921, 7.841, -0.693], [-3.921, 11.762, -0.693], [0.0, 0.0, -0.693], [0.0, 3.921, -0.693], [0.0, 7.841, -0.693], [-3.921, 5.881, 0.693], [-3.921, 9.802, 0.693], [-3.921, 13.722, 0.693], [0.0, 1.96, 0.693], [0.0, 5.881, 0.693], [0.0, 9.802, 0.693], [1.96, 9.802, 2.079], [-1.96, 5.881, 2.079], [-1.96, 9.802, 2.079], [-5.881, 5.881, 2.079], [-5.881, 9.802, 2.079], [1.96, 5.881, 2.079], [-1.96, 3.921, 3.465], [-1.96, 7.841, 3.465], [-1.96, 11.762, 3.465], [-5.881, 7.841, 3.465], [1.96, 3.921, 3.465], [1.96, 7.841, 3.465], [0.0, 0.0, 4.852], [0.0, 3.921, 4.852], [0.0, 7.841, 4.852], [-3.921, 3.921, 4.852], [-3.921, 7.841, 4.852], [-3.921, 11.762, 4.852], [0.009, 1.951, 6.257], [-0.125, 5.886, 6.262], [-0.021, 9.795, 6.256], [-3.854, 5.886, 6.263], [-3.937, 9.799, 6.312], [-3.96, 13.716, 6.126], [-5.925, 5.898, 7.419], [1.927, 5.8, 7.442], [-1.943, 9.882, 7.711], [1.951, 9.61, 7.611], [-2.001, 5.932, 7.846], [-5.924, 9.787, 7.733], [-1.971, 11.982, 8.97], [1.913, 7.58, 8.971], [1.919, 4.014, 8.972], [-6.15, 7.695, 8.912], [-2.087, 3.307, 9.425], [-2.037, 8.135, 9.434], [-1.933, 5.59, 10.197], [-3.971, 12.249, 10.444], [-4.082, 15.017, 10.541], [0.138, 7.312, 10.632], [-4.947, 7.083, 10.837], [-4.224, 4.728, 10.68], [0.24, 4.614, 10.626], [-0.049, 9.87, 10.712], [-0.36, 2.156, 10.927], [-3.599, 9.394, 10.903], [-4.88, 8.502, 12.712], [-3.343, 6.013, 12.683], [1.094, 3.329, 12.635], [-0.422, 5.958, 12.628], [-2.313, 13.807, 12.655], [-1.862, 3.499, 12.625], [2.603, 5.85, 12.617], [-3.712, 11.112, 12.646], [0.857, 8.579, 12.681], [-2.05, 8.681, 12.705], [-0.04, 0.528, 12.657], [-0.733, 11.196, 12.69], [-5.191, 10.309, 13.97], [-1.865, 5.131, 14.006], [-4.795, 5.1, 14.007], [2.372, 7.644, 13.951], [-0.301, 2.429, 13.935], [1.074, 5.07, 13.944], [-6.413, 7.666, 14.03], [-3.806, 12.909, 13.975], [-2.204, 10.34, 14.021], [-3.468, 7.705, 14.038], [0.738, 10.323, 13.992], [-0.546, 7.697, 13.994], [-2.378, 13.784, 14.797], [-1.737, 3.354, 14.744], [2.528, 5.925, 14.746], [-3.362, 5.979, 14.814], [-4.996, 8.582, 14.845], [1.191, 3.326, 14.761], [-0.39, 5.969, 14.772], [-2.03, 8.589, 14.819], [-3.71, 11.17, 14.792], [-0.754, 11.202, 14.822], [0.918, 8.567, 14.803], [-0.093, 0.698, 14.783], [-1.855, 5.076, 16.156], [-0.252, 2.454, 16.133], [-6.442, 7.68, 16.18], [-4.808, 5.082, 16.175], [0.754, 10.306, 16.16], [2.386, 7.665, 16.149], [-3.83, 12.91, 16.157], [-2.199, 10.308, 16.18], [-0.541, 7.686, 16.167], [1.079, 5.058, 16.14], [-5.155, 10.307, 16.167], [-3.487, 7.696, 16.184], [-1.734, 3.338, 17.55], [-0.106, 0.723, 17.544], [-2.394, 13.786, 17.565], [-0.754, 11.177, 17.564], [0.889, 8.562, 17.555], [2.509, 5.936, 17.549], [-3.705, 11.173, 17.562], [-2.047, 8.567, 17.568], [-0.418, 5.945, 17.55], [1.188, 3.328, 17.543], [-5.001, 8.567, 17.566], [-3.361, 5.947, 17.558], [-1.871, 5.067, 18.948], [-0.245, 2.45, 18.942], [-6.449, 7.682, 18.955], [-4.812, 5.065, 18.955], [0.742, 10.293, 18.95], [2.376, 7.676, 18.943], [-3.836, 12.902, 18.949], [-2.202, 10.297, 18.957], [-0.562, 7.678, 18.951], [1.066, 5.061, 18.941], [-5.147, 10.293, 18.952], [-3.502, 7.678, 18.957], [-1.743, 3.333, 20.317], [-0.109, 0.717, 20.316], [-2.396, 13.787, 20.318], [-0.761, 11.174, 20.321], [0.874, 8.558, 20.316], [2.504, 5.944, 20.312], [-3.705, 11.172, 20.32], [-2.066, 8.56, 20.32], [-0.434, 5.946, 20.315], [1.195, 3.329, 20.315], [-5.008, 8.559, 20.319], [-3.374, 5.947, 20.321], [-1.885, 5.061, 21.115], [-0.255, 2.444, 21.113], [-6.459, 7.672, 21.118], [-4.826, 5.06, 21.12], [0.728, 10.286, 21.117], [2.361, 7.671, 21.112], [-3.847, 12.9, 21.116], [-2.213, 10.288, 21.121], [-0.578, 7.673, 21.118], [1.054, 5.057, 21.111], [-5.155, 10.286, 21.118], [-3.517, 7.674, 21.12], [-1.755, 3.329, 22.487], [-0.12, 0.71, 22.485], [-2.407, 13.78, 22.488], [-0.773, 11.168, 22.491], [0.862, 8.553, 22.486], [2.492, 5.938, 22.482], [-3.715, 11.167, 22.488], [-2.08, 8.555, 22.491], [-0.446, 5.939, 22.485], [1.185, 3.324, 22.485], [-5.02, 8.552, 22.489], [-3.386, 5.94, 22.49], [-1.89, 5.06, 23.886], [-0.26, 2.444, 23.882], [-6.462, 7.672, 23.885], [-4.829, 5.06, 23.891], [0.724, 10.289, 23.887], [2.358, 7.673, 23.884], [-3.85, 12.899, 23.885], [-2.213, 10.289, 23.889], [-0.583, 7.675, 23.888], [1.05, 5.056, 23.882], [-5.157, 10.285, 23.887], [-3.52, 7.674, 23.891], [-1.757, 3.326, 25.278], [-0.118, 0.709, 25.272], [-2.408, 13.781, 25.276], [-0.774, 11.168, 25.283], [0.86, 8.558, 25.272], [2.492, 5.935, 25.267], [-3.712, 11.162, 25.275], [-2.082, 8.557, 25.279], [-0.447, 5.937, 25.27], [1.184, 3.32, 25.272], [-5.02, 8.548, 25.277], [-3.389, 5.941, 25.28], [-1.889, 5.058, 26.651], [-0.258, 2.441, 26.651], [-6.461, 7.669, 26.656], [-4.83, 5.06, 26.66], [0.725, 10.289, 26.665], [2.358, 7.668, 26.637], [-3.851, 12.893, 26.642], [-2.212, 10.285, 26.667], [-0.579, 7.672, 26.641], [1.051, 5.051, 26.645], [-5.155, 10.278, 26.647], [-3.518, 7.673, 26.663], [-1.746, 3.336, 27.452], [-0.113, 0.713, 27.442], [-2.403, 13.781, 27.444], [-0.768, 11.181, 27.458], [0.869, 8.565, 27.442], [2.5, 5.939, 27.434], [-3.706, 11.164, 27.445], [-2.067, 8.56, 27.453], [-0.44, 5.944, 27.436], [1.194, 3.32, 27.442], [-5.007, 8.55, 27.448], [-3.381, 5.948, 27.449]]}}], "notes_on_the_results": {"notes": ["the search could add or remove atoms at the chemical potentials given, as if from a reservoir, and the interface energy includes what that gained; had the two crystals been their only source, with pure elements left over, the same cells would give 1.76 J/m², or less if those elements reacted in turn"]}, "run_times": ["structure search with the learned potential PET-MAD, 3 runs (293 to 374 atoms): 2,289 to 2,733 s each on 16 vCPUs (AMD EPYC).", "r²SCAN relaxation in our DFT code, 2 runs (293 to 359 atoms): 538 to 822 s each on 60 vCPUs (AMD EPYC).", "r²SCAN single point in our DFT code (359 atoms): 750 s on 60 vCPUs (AMD EPYC).", "r²SCAN single point in our DFT code (293 atoms): 308 s on 60 vCPUs (AMD EPYC)."]}